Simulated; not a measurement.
{"formula": "Eu4OCl6", "space_group": "P6_3mc", "property": "piezoelectric response", "method": {"name": "r²SCAN+rVV10, from the Berry phases and stresses of strained cells, the Born charges and the vibrations at Γ, at 0 K, with those charges from Berry phases, and with the electronic permittivity in HSE06, in its magnetic order", "program": "dft", "known_error": "In our tests of r²SCAN on three crystals like wurtzite, d₃₃ was 2 to 20% from the measured one, and a soft crystal's coefficients, or those whose electrons' and atoms' parts largely cancel, can be much further off; none of those tests was on a magnet."}, "notes": ["The coefficients are the independent ones of one domain, in Voigt's notation, with x along a and y in the plane of a and b. e is for a held strain, and d for a free crystal. Both change sign in the inverted crystal.", "The remaining notes are on the crystal's structure and ground state.", "r²SCAN can make the volume of a compound of divalent Eu 5% too small.", "r²SCAN puts europium's filled 4f states too high, so the real gap may be much wider than r²SCAN's.", "r²SCAN+rVV10 can choose the wrong magnetic order, or give one to a crystal that really has none."], "structure": {"cell": {"a": 9.348, "c": 7.056}, "sites": [["Eu", "2b", "1/3", "2/3", 0], ["Eu", "6c", 0.1962, 0.8038, 0.434], ["O", "2b", "1/3", "2/3", 0.329], ["Cl", "6c", 0.1408, 0.8592, 0.0399], ["Cl", "6c", 0.4678, 0.5322, 0.7205]], "relaxed_in": "r²SCAN+rVV10", "starting_structure": "a measured one from the Crystallography Open Database"}, "values": {"largest_longitudinal_e_C_per_m2": 0.22, "largest_longitudinal_d_pC_per_N": 6.0, "largest_shear_d_pC_per_N": 7.3, "size_of_hydrostatic_d_pC_per_N": 1.4, "largest_longitudinal_g_mV_m_per_N": 78.6, "largest_thickness_coupling_k2_percent": 1.1, "largest_shear_thickness_coupling_k2_percent": 1.3, "largest_clamped_film_e31f_C_per_m2": 0.18, "largest_harvesting_figure_GPa": 0.44, "e_C_per_m2": {"e15": 0.06, "e31": 0.07, "e33": -0.22}, "d_pC_per_N": {"d15": 4.2, "d31": 2.3, "d33": -6.0}, "elastic_constants_GPa": {"C11": 71.6, "C12": 36.8, "C13": 29.8, "C33": 60.5, "C44": 14.9}}, "ground_state": {"method": "r²SCAN+rVV10", "program": "dft", "energy_above_hull_meV_per_atom": 0, "magnetic_order": "ferromagnetic"}, "notes_on_the_results": {"notes": ["Perturbation theory here doesn't take r²SCAN with spin, so the electronic permittivity, on which k² and g rest in part, is HSE06's. In our tests HSE06's electronic permittivity was 5% below the measured one in MnO, but 20 and 51% above it in two compounds of Eu.", "The longitudinal e is largest in size along c, at −0.22 C/m². Of that, +0.01 comes from the electrons with the atoms held, and −0.23 from the atoms' shifts, which follow the vibration at 147 cm⁻¹ (60% Eu and 40% Cl, by kinetic energy).", "A plate's most nearly longitudinal thickness vibration has a coupling k² of up to 1.1%, with the plate's normal along c. Along it, the static permittivity with the cell held is 8.4, and the stiffness against stretching is 61 GPa. A shear thickness vibration's k² is up to 1.3%, with the normal along any direction 32° from c. Its motion is along (x, y, z) = (0.84, 0.00, −0.55) if the normal lies between x and z, with an e of 0.13 C/m² in size and a stiffness at zero field of 17.5 GPa. The static permittivity along that normal is 8.2.", "In a film that its substrate holds in the plane, the transverse coefficient e₃₁,f, which is the charge on its faces for a stretch in the plane, is up to 0.18 C/m² in size, with the film's normal along c. With that normal, e₃₁,f is +0.18 C/m² for any stretch in the plane. Of the +0.18, −0.01 comes from the electrons with the atoms held, and +0.19 from the atoms' shifts, to which the vibration at 118 cm⁻¹ (84% Cl and 15% Eu, by kinetic energy) gives +0.15. The harvesting figure e₃₁,f²/ε is up to 0.44 GPa, with the normal along c, where the film's relative permittivity is 8.5.", "In size, the largest longitudinal d is 6.0 pC/N, along c. The largest voltage coefficient g of a plate with electrodes on its faces, which is d over the free crystal's permittivity, both along its normal, is 78.6 mV m/N, along c. The largest shear coefficient of any cut is 7.3 pC/N in size, with the field along any direction 32° from c, and the shear in a plane that contains the field. The hydrostatic coefficient, which is the polarisation that an equal pressure on all sides gives, is 1.4 pC/N in size. For a field along the polar axis, in whichever sense gives the larger result, the least of the three principal strain coefficients is −2.3 pC/N.", "For comparison, the crystal was relaxed again and calculated wholly in PBEsol, with a U of 8.8 eV on Eu, without dispersion forces. Its volume there is 0.8% larger. Its gap on the k-mesh is then 3.94 eV. That gives a largest longitudinal e of 0.18 C/m² and d of 4.9 pC/N. That relaxation, and any run in PBEsol with phonons or Berry phases, count in this record's times, but not in its values."]}, "run_times": {"this_property": ["r²SCAN+rVV10 finite-difference Γ-point phonons with their ground state (22 atoms, 80 k-points, spin-polarised): 14 min on 16 vCPUs (AMD EPYC).", "r²SCAN+rVV10 single point with Berry-phase polarisation, 22 runs (22 atoms, spin-polarised): from 30 s (80 k-points) to 91 s (96 k-points) on 16 vCPUs (AMD EPYC), summing to 23 min.", "HSE06 single point (22 atoms, 3×3×3 k-mesh, spin-polarised): 89 s on 16 vCPUs (AMD EPYC).", "HSE06 DFPT permittivity and Born charges with their ground state (22 atoms, 3×3×3 k-mesh, further k-points of its own for the field's response, spin-polarised): 11 min on 32 vCPUs (AMD EPYC).", "PBEsol+U single point, 2 runs (22 atoms, spin-polarised): 46 s (36 k-points) and 67 s (96 k-points) on 4 vCPUs (AMD EPYC).", "PBEsol+U relaxation (22 atoms, 36 k-points, spin-polarised, 4 steps): 24 s on 16 vCPUs (AMD EPYC).", "PBEsol+U single point with band energies, 3 runs (22 atoms, 96 k-points, spin-polarised): from 30 s (bands at 12 k-points) to 58 s (bands at 42 k-points) on 16 vCPUs (AMD EPYC), summing to 2.1 min.", "PBEsol+U DFPT Γ-point phonons, permittivity and Born charges with their ground state (22 atoms, 36 k-points, further k-points of its own for the field's response, spin-polarised): 2.2 min on 16 vCPUs (AMD EPYC).", "PBEsol+U single point with Berry-phase polarisation, 5 runs (22 atoms, 36 k-points, spin-polarised): 41 to 65 s each on 4 vCPUs (AMD EPYC), summing to 4.3 min.", "Together these used 18 vCPU-hours."]}}